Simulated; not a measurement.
{"series": "Binding of L, with a charge of −1, to give Ga(III) with 6 × L, at a net charge of −3", "what_changes": "the ligand L", "about": "These values are gathered from the members' own records, and the series may have further members that aren't given here. A pair of members is compared in the methods that have both. The methods disagree on it if two put it in opposite orders, each by more than any stated margin, and it's otherwise too close to tell if one is within that margin. Signs are counted likewise. A percentage is null where the mean size is within the margin. Agreement between methods doesn't show that they're right.", "quantities": [{"quantity": "log₁₀ K of binding, with 12 outer waters", "methods_and_checks": ["Single points in def2-TZVPD and SMD water, with any CCSD(T) in a local approximation (DLPNO) and near its basis limit, on B3LYP-D4's structures and vibrations of the lowest forms that a learned potential proposed, at 25 °C. Any CCSD(T) has ωB97M-V's outer waters. All methods share their arrangements, which scatter by about 6 kJ/mol a solute, so small differences between members may be chance. Against 553 binding constants that were measured, or follow from measured constants, ωB97M-V's values with 12 outer waters were 2.5 powers of ten off on average (50% of their mean size), with a mean error of +1.8. The other methods' average misses were: PBE0-D3(BJ) 3.3, r²SCAN-D4 2.9, CCSD(T) 2.5 (on 131). Between like-charged cases that differ only in the ion or the ligand, the 2741 changes were off by 67% of their measured mean size, and 92% of the 1754 of a power of ten or more had the right sign. Within one oxidation state, the 2708 changes were off by 67% of their measured mean size, and 92% of the 1736 of a power of ten or more had the right sign. The check of ωB97M-V, whose marks were 2 powers of ten, 50% and 85%, was missed."], "members": [{"member": "chloride, as Cl⁻", "note": "[GaCl₅]²⁻ + Cl⁻ ⇌ [GaCl₆]³⁻. Its record lists a doubt.", "ωB97M-V": -9.3, "PBE0-D3(BJ)": -10.2, "r²SCAN-D4": -9.6}, {"member": "fluoride, as F⁻", "note": "[GaF₅(H₂O)]²⁻ + F⁻ ⇌ [GaF₆]³⁻ + H₂O.", "ωB97M-V": 0.2, "PBE0-D3(BJ)": -0.5, "r²SCAN-D4": 0.2}], "agreement": {"margin": 0.5, "all methods": {"on_each_member's_sign": {"agree": 1, "disagree": 0, "too_close_to_tell": 1}, "on_each_pair's_order": {"agree": 1, "disagree": 0}}, "PBE0-D3(BJ) against ωB97M-V": {"on_each_member's_sign": {"agree": 1, "disagree": 0, "too_close_to_tell": 1}, "on_each_pair's_order": {"agree": 1, "disagree": 0}, "mean_difference": -0.8, "mean_absolute_difference_as_percent_of_the_mean_size": 16.8, "mean_absolute_difference_in_changes_between_members_as_percent_of_their_mean_size": 2.1}, "r²SCAN-D4 against ωB97M-V": {"on_each_member's_sign": {"agree": 1, "disagree": 0, "too_close_to_tell": 1}, "on_each_pair's_order": {"agree": 1, "disagree": 0}, "mean_difference": -0.15, "mean_absolute_difference_as_percent_of_the_mean_size": 3.2, "mean_absolute_difference_in_changes_between_members_as_percent_of_their_mean_size": 3.2}}}, {"quantity": "log₁₀ K of binding, with no outer waters", "methods_and_checks": ["Single points in def2-TZVPD and SMD water, with any CCSD(T) in a local approximation (DLPNO) and near its basis limit, on B3LYP-D4's structures and vibrations of the lowest forms that a learned potential proposed, at 25 °C. Each species' form was chosen by ωB97M-V, allowing for outer waters, and so needn't be its lowest without them, or in another method. Against 553 binding constants that were measured, or follow from measured constants, ωB97M-V's values with no outer waters were 9.3 powers of ten off on average (185% of their mean size), with a mean error of +9.3. The other methods' average misses were: PBE0-D3(BJ) 10.0, r²SCAN-D4 10.1, LC-ωPBE-D3(BJ) 10.4, CCSD(T) 9.1 (on 188). Between like-charged cases that differ only in the ion or the ligand, the 2741 changes were off by 121% of their measured mean size, and 93% of the 1754 of a power of ten or more had the right sign. Within one oxidation state, the 2708 changes were off by 120% of their measured mean size, and 93% of the 1736 of a power of ten or more had the right sign. The check of ωB97M-V, whose marks were 2 powers of ten, 50% and 85%, was missed."], "members": [{"member": "chloride, as Cl⁻", "note": "[GaCl₅]²⁻ + Cl⁻ ⇌ [GaCl₆]³⁻. Its record lists a doubt.", "ωB97M-V": -9.4, "PBE0-D3(BJ)": -10.4, "r²SCAN-D4": -9.5, "LC-ωPBE-D3(BJ)": -11.3}, {"member": "fluoride, as F⁻", "note": "[GaF₅]²⁻ + F⁻ ⇌ [GaF₆]³⁻.", "ωB97M-V": 4.0, "PBE0-D3(BJ)": 2.5, "r²SCAN-D4": 5.0, "LC-ωPBE-D3(BJ)": 2.2}], "agreement": {"margin": 0.5, "all methods": {"on_each_member's_sign": {"agree": 2, "disagree": 0}, "on_each_pair's_order": {"agree": 1, "disagree": 0}}, "PBE0-D3(BJ) against ωB97M-V": {"on_each_member's_sign": {"agree": 2, "disagree": 0}, "on_each_pair's_order": {"agree": 1, "disagree": 0}, "mean_difference": -1.25, "mean_absolute_difference_as_percent_of_the_mean_size": 18.7, "mean_absolute_difference_in_changes_between_members_as_percent_of_their_mean_size": 3.7}, "r²SCAN-D4 against ωB97M-V": {"on_each_member's_sign": {"agree": 2, "disagree": 0}, "on_each_pair's_order": {"agree": 1, "disagree": 0}, "mean_difference": 0.45, "mean_absolute_difference_as_percent_of_the_mean_size": 8.2, "mean_absolute_difference_in_changes_between_members_as_percent_of_their_mean_size": 8.2}, "LC-ωPBE-D3(BJ) against ωB97M-V": {"on_each_member's_sign": {"agree": 2, "disagree": 0}, "on_each_pair's_order": {"agree": 1, "disagree": 0}, "mean_difference": -1.85, "mean_absolute_difference_as_percent_of_the_mean_size": 27.6, "mean_absolute_difference_in_changes_between_members_as_percent_of_their_mean_size": 0.7}}}, {"quantity": "the product's shortest bond from the centre to that ligand, in Å", "methods_and_checks": ["B3LYP-D4 in C-PCM water, with no outer waters. Each species' form was chosen by ωB97M-V, allowing for outer waters, and so needn't be its lowest without them, or in another method."], "members": [{"member": "chloride, as Cl⁻", "note": "In [GaCl₆]³⁻.", "B3LYP-D4": 2.441}, {"member": "fluoride, as F⁻", "note": "In [GaF₆]³⁻.", "B3LYP-D4": 1.942}]}]}